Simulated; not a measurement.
{"formula": "CsSbBr6", "space_group": "C2/m", "property": "spin–orbit splittings at the band edges", "method": {"name": "r²SCAN with spin–orbit coupling", "program": "dft", "known_error": "In our tests on 11 semiconductors with no atom heavier than tellurium, r²SCAN's split-off energies were typically 5% under the measured ones (in Carrier and Wei, arXiv:cond-mat/0403409), while its gaps are usually too narrow, and its spin splittings have had only one test against measurement (Sakano et al., arXiv:1205.3005)."}, "notes": ["The bands, and so the gap, were made self-consistent with spin–orbit coupling, with no atom moved.", "The crystal has an inversion, which with time reversal keeps every level twofold, so no band's spins are split.", "Coordinates of k are in the reciprocal axes of the conventional cell."], "caution": "The crystal's structure or ground state is in some doubt; see the notes after the results.", "structure": {"cell": {"a": 10.115, "b": 10.019, "c": 7.14, "beta": 124.82}, "sites": [["Cs", "2a", 0, 0, 0], ["Sb", "2b", 0, 0.5, 0], ["Br", "4i", 0.1944, 0, 0.6763], ["Br", "8j", 0.0438, 0.3207, 0.7834]], "relaxed_in": "r²SCAN+rVV10", "starting_structure": "a calculated one from the Alexandria database"}, "values": {"r²SCAN_gap_without_the_coupling_eV": 0.91, "r²SCAN_gap_with_the_coupling_eV": 0.91, "valence_top_at": "near k = (0, 0.5, 0)", "conduction_bottom_at": "Γ", "valence_spin_splitting_meV": 0, "valence_spin_splitting_coefficient_α_eV_Å": 0, "conduction_spin_splitting_meV": 0, "conduction_spin_splitting_coefficient_α_eV_Å": 0}, "ground_state": {"method": "r²SCAN+rVV10", "program": "dft", "energy_above_hull_meV_per_atom": 39, "magnetic_order": "none"}, "notes_on_the_results": {"notes": ["Without the coupling, neither edge is a threefold level that lies clear of the other bands, so no split-off energy is given.", "The remaining notes are on the crystal's structure and ground state.", "The crystal lies 39 meV per atom above another structure of this formula, one built by analogy with a form of CsSbCl₆, in space group C2/c.", "At its size, the gap in r²SCAN+rVV10 is typically 20 to 40% too narrow, by our tests, and can be under half the real one."]}, "run_times": {"this_property": ["r²SCAN single point, 2 runs (8 atoms): 5 s (36 k-points) and 10 s (144 k-points) on 4 vCPUs (AMD EPYC).", "r²SCAN single point with band energies (8 atoms, 72 k-points, bands at 145 k-points): 7 s on 16 vCPUs (AMD EPYC).", "r²SCAN single point with band energies (8 atoms, 72 k-points, bands at 14 k-points): 16 s on 4 vCPUs (Intel Xeon).", "r²SCAN+SOC single point with band energies (8 atoms, 60 k-points, with a search for the band edges over many further k-points): 7 s on 16 vCPUs (AMD EPYC).", "Together these used 5.8 vCPU-minutes."]}}